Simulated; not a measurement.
{"formula": "BaLaCuS3", "space_group": "Pnma", "property": "Raman spectrum", "method": {"name": "harmonic modes at Γ, from force constants, Born charges and Raman tensors by perturbation theory in r²SCAN, with Placzek's formula for a powder's areas at 532 nm and 300 K, off resonance", "program": "The DFT code, with our own scripts for the modes, their symmetries and their areas", "known_error": "In our tests on 40 insulators, half of 110 measured Raman lines were met within 1.4%, and nine in ten within 7%; the line of largest area was the one that is measured strongest in 8 of 10 crystals (whose spectra we took from memory), and no efficiency was set against a measured one."}, "notes": ["Strongest means of largest area. Widths aren't calculated, and a narrow line may stand taller.", "Only a few kinds of bond are examined in naming a mode's motion, so it may also stretch others.", "The remaining notes are on the crystal's structure and ground state.", "r²SCAN puts Cu's and Ag's filled d levels too high, so such a compound's gap is typically 0.6 to 1.1 eV too narrow, and can close."], "caution": "Some of these results are doubtful; see the notes after them.", "structure": {"cell": {"a": 11.365, "b": 4.244, "c": 11.833}, "sites": [["Ba", "4c", 0.183, 0.25, 0.0086], ["La", "4c", 0.011, 0.25, 0.6814], ["Cu", "4c", 0.2533, 0.25, 0.2918], ["S", "4c", 0.1124, 0.25, 0.4402], ["S", "4c", 0.2747, 0.25, 0.7055], ["S", "4c", 0.4483, 0.25, 0.3497]], "relaxed_in": "r²SCAN", "starting_structure": "a calculated one from the Materials Project"}, "values": {"lines_allowed_by_symmetry": 36, "strongest_line_cm-1": 60, "strongest_line_percent_of_area": 15, "strongest_line_efficiency_1e-9_per_cm_per_sr": 310, "total_efficiency_1e-9_per_cm_per_sr": 2100, "lines": [{"frequency_cm-1": 60, "symmetry": "B3g", "area_percent_of_strongest": 100, "kinetic_energy_and_motion": "Ba 49%, Cu 39%"}, {"frequency_cm-1": 61, "symmetry": "Ag", "area_percent_of_strongest": 71, "kinetic_energy_and_motion": "La 47%, Ba 26%"}, {"frequency_cm-1": 63, "symmetry": "B1g", "area_percent_of_strongest": 1, "kinetic_energy_and_motion": "La 59%, S 16%"}, {"frequency_cm-1": 70, "symmetry": "Ag", "area_percent_of_strongest": 88, "kinetic_energy_and_motion": "Ba 43%, Cu 33%"}, {"frequency_cm-1": 70, "symmetry": "B2g", "area_percent_of_strongest": 1, "kinetic_energy_and_motion": "Ba 60%, La 29%"}, {"frequency_cm-1": 73, "symmetry": "Ag", "area_percent_of_strongest": 26, "kinetic_energy_and_motion": "La 47%, Ba 38%"}, {"frequency_cm-1": 74, "symmetry": "B3g", "area_percent_of_strongest": 14, "kinetic_energy_and_motion": "La 88%"}, {"frequency_cm-1": 80, "symmetry": "B1g", "area_percent_of_strongest": 8, "kinetic_energy_and_motion": "Cu 69%, La 22%"}, {"frequency_cm-1": 83, "symmetry": "B1g", "area_percent_of_strongest": 8, "kinetic_energy_and_motion": "Ba 82%"}, {"frequency_cm-1": 91, "symmetry": "B2g", "area_percent_of_strongest": 28, "kinetic_energy_and_motion": "Cu 45%, La 33%"}, {"frequency_cm-1": 93, "symmetry": "Ag", "area_percent_of_strongest": "<1", "kinetic_energy_and_motion": "Cu 57%, La 24%"}, {"frequency_cm-1": 95, "symmetry": "B2g", "area_percent_of_strongest": 9, "kinetic_energy_and_motion": "La 39%, Ba 32%, Cu 19%"}, {"frequency_cm-1": 95, "symmetry": "B3g", "area_percent_of_strongest": 8, "kinetic_energy_and_motion": "Cu 49%, Ba 47%"}, {"frequency_cm-1": 103, "symmetry": "B2g", "area_percent_of_strongest": 8, "kinetic_energy_and_motion": "Ba 52%, Cu 30%"}, {"frequency_cm-1": 112, "symmetry": "B2g", "area_percent_of_strongest": "<1", "kinetic_energy_and_motion": "Cu 74%"}, {"frequency_cm-1": 117, "symmetry": "Ag", "area_percent_of_strongest": 25, "kinetic_energy_and_motion": "Cu 50%, Ba 36%"}, {"frequency_cm-1": 131, "symmetry": "Ag", "area_percent_of_strongest": 7, "kinetic_energy_and_motion": "Ba 45%, La 34%, S 17%"}, {"frequency_cm-1": 139, "symmetry": "B2g", "area_percent_of_strongest": 9, "kinetic_energy_and_motion": "La 60%, Ba 28%"}, {"frequency_cm-1": 176, "symmetry": "Ag", "area_percent_of_strongest": 1, "kinetic_energy_and_motion": "S 78%, La 17%"}, {"frequency_cm-1": 184, "symmetry": "B1g", "area_percent_of_strongest": "<1", "kinetic_energy_and_motion": "S 86%"}, {"frequency_cm-1": 190, "symmetry": "B3g", "area_percent_of_strongest": "<1", "kinetic_energy_and_motion": "S 92%"}, {"frequency_cm-1": 190, "symmetry": "Ag", "area_percent_of_strongest": 44, "kinetic_energy_and_motion": "S 77%, Cu 20%"}, {"frequency_cm-1": 203, "symmetry": "B2g", "area_percent_of_strongest": 2, "kinetic_energy_and_motion": "S 89%"}, {"frequency_cm-1": 203, "symmetry": "B3g", "area_percent_of_strongest": 5, "kinetic_energy_and_motion": "S 93%"}, {"frequency_cm-1": 204, "symmetry": "Ag", "area_percent_of_strongest": "<1", "kinetic_energy_and_motion": "S 85%"}, {"frequency_cm-1": 206, "symmetry": "B1g", "area_percent_of_strongest": 33, "kinetic_energy_and_motion": "S 98%"}, {"frequency_cm-1": 211, "symmetry": "B2g", "area_percent_of_strongest": 7, "kinetic_energy_and_motion": "S 98%"}, {"frequency_cm-1": 237, "symmetry": "B2g", "area_percent_of_strongest": 6, "kinetic_energy_and_motion": "S 90%"}, {"frequency_cm-1": 251, "symmetry": "B3g", "area_percent_of_strongest": 7, "kinetic_energy_and_motion": "S 91%; stretches Cu–S"}, {"frequency_cm-1": 252, "symmetry": "B1g", "area_percent_of_strongest": 1, "kinetic_energy_and_motion": "S 90%; stretches Cu–S"}, {"frequency_cm-1": 254, "symmetry": "Ag", "area_percent_of_strongest": 64, "kinetic_energy_and_motion": "S 98%"}, {"frequency_cm-1": 258, "symmetry": "B2g", "area_percent_of_strongest": 9, "kinetic_energy_and_motion": "S 90%"}, {"frequency_cm-1": 268, "symmetry": "Ag", "area_percent_of_strongest": 64, "kinetic_energy_and_motion": "S 95%; stretches Cu–S"}, {"frequency_cm-1": 271, "symmetry": "B2g", "area_percent_of_strongest": "<1", "kinetic_energy_and_motion": "S 90%"}, {"frequency_cm-1": 283, "symmetry": "B2g", "area_percent_of_strongest": 10, "kinetic_energy_and_motion": "S 96%; stretches Cu–S"}, {"frequency_cm-1": 283, "symmetry": "Ag", "area_percent_of_strongest": 23, "kinetic_energy_and_motion": "S 95%; stretches Cu–S"}], "optical_modes_by_where_symmetry_allows_them": {"Raman": "12Ag + 6B1g + 12B2g + 6B3g", "infrared": "11B1u + 5B2u + 11B3u", "neither Raman nor infrared": "6Au"}, "mean_electronic_permittivity": 6.64}, "ground_state": {"method": "r²SCAN", "program": "dft", "energy_above_hull_meV_per_atom": 0, "magnetic_order": "none"}, "notes_on_the_results": {"notes": ["The line at 70 cm⁻¹ is 88% as strong as the strongest, so a small error could make them change places.", "A spectrum might not resolve the strongest and the line at 61.0 cm⁻¹. As one line, they would have an efficiency of 527 × 10⁻⁹ per cm and steradian, but only vibrations that symmetry makes equal count as one line here.", "In the vibration at 60 cm⁻¹, with the largest move of an atom taken as 0.1 Å, the first-order changes of length include −0.03 to +0.03 Å for Cu–S (2.32 to 2.38 Å long, and changing most at 2.38), −0.02 to +0.02 Å for La–S (2.92 to 3.08 Å long, and changing most at 2.92) and −0.04 to +0.04 Å for Ba–S (3.15 to 3.73 Å long, and changing most at 3.25).", "With a least direct gap of only 1.28 eV in r²SCAN, the Raman strengths are rough, and in our test a gap of 1.2 eV gave ZnO the wrong strongest line. They grow fast as a gap narrows, so any error in the gap shows in them, and a laser of 2.33 eV that is near the real gap, or above it, gives other strengths, by resonance.", "A separate calculation of its harmonic spectrum, by frozen waves, found no imaginary mode at its own wavevectors."]}, "run_times": {"this_property": ["r²SCAN DFPT Γ-point phonons, permittivity and Born charges with their ground state (24 atoms, 40 k-points, further k-points of its own for the field's response): 3.1 min on 16 vCPUs (AMD EPYC).", "r²SCAN DFPT Raman tensors and χ⁽²⁾ with their ground state (24 atoms, 24 k-points, 72-point k-mesh for the density and further k-points of its own for the field's response): 11 min on 16 vCPUs (AMD EPYC).", "Together these used 3.7 vCPU-hours."]}}